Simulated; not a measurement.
{"series": "A surface atom hands back one end group and leaves with two (the surface: Si(111), with one H on each top Si atom; the site: 1; the atom's end groups: H₂(OH); the atom's bonds to the solid: 1; the added atom: Ge)", "what_changes": "the group that moves", "about": "These values are gathered from the members' own records, and the series may have further members that aren't given here. A pair of members is compared in the methods that have both. The methods disagree on it if two put it in opposite orders, each by more than any stated margin, and it's otherwise too close to tell if one is within that margin. Signs are counted likewise. A percentage is null where the mean size is within the margin. Agreement between methods doesn't show that they're right.", "quantities": [{"quantity": "the largest rise on the whole way from the reactants to the products, any desorption included, in eV", "methods_and_checks": ["Plane-wave PAW DFT on slabs in VASP 6.6.1, with no zero-point terms. A learned potential proposed the structures, r²SCAN+rVV10 converged them, and any other method is a single point on those. Against seven measured activation energies of eliminations from silanes, halodisilanes and germanes in the gas, r²SCAN+rVV10 with zero-point terms was off by 0.18 eV on average (8%), and missed our mark on the changes between like reactions (0.28 eV off, or about 100% of their mean size). On those molecules ωB97M-V (7%) and CCSD(T) (5%) met our marks. Taking SiF₂, SiCl₂, GeCl₂ or GeBr₂ out of a whole dimer on a perfect (100) terrace needed about twice the energy that their measured desorption temperatures imply (2.1 eV or 93% more, for an assumed prefactor of 10¹⁴ per second), which missed our mark, so a real face probably loses them by another route. These checks, and any counts of repeated searches, are from calculations in our DFT code, another code. The quickest 26 of 28 steps that were searched afresh in both codes had the same sort of outcome, though in one a search found only a part of the path. Their r²SCAN+rVV10 barriers and other energies differed by a mean 0.018 eV (under 2%), and by at most 0.05 eV but for two reaction energies (0.13 and 0.28 eV), whose searches probably found different products. The other 2 weren't compared. RPBE has no dispersion term, so can put a state that dispersion binds, as it does a large adsorbed molecule, far too high. The methods' agreement is therefore also counted without it. A value “on a cluster” is a hybrid's on the slab, corrected to the named method on a cluster that is cut from it, and so isn't independent of that hybrid's."], "members": [{"member": "H", "r²SCAN+rVV10": 1.49, "CCSD(T) on a cluster": 1.63, "HSE06-D3(BJ)": 1.6, "rev-vdW-DF2": 1.35, "RPBE": 1.39, "ωB97M-V on a cluster": 1.62}, {"member": "OH", "r²SCAN+rVV10": 1.67, "CCSD(T) on a cluster": 1.59, "HSE06-D3(BJ)": 1.77, "rev-vdW-DF2": 1.48, "RPBE": 1.25, "ωB97M-V on a cluster": 1.48}], "agreement": {"margin": 0.03, "all methods but CCSD(T) on a cluster and RPBE and ωB97M-V on a cluster": {"on_each_member's_sign": {"agree": 2, "disagree": 0}, "on_each_pair's_order": {"agree": 1, "disagree": 0}}, "all methods": {"on_each_member's_sign": {"agree": 2, "disagree": 0}, "on_each_pair's_order": {"agree": 0, "disagree": 1}}, "HSE06-D3(BJ) against r²SCAN+rVV10": {"on_each_member's_sign": {"agree": 2, "disagree": 0}, "on_each_pair's_order": {"agree": 1, "disagree": 0}, "mean_difference": 0.105, "mean_absolute_difference_as_percent_of_the_mean_size": 6.6, "mean_absolute_difference_in_changes_between_members_as_percent_of_their_mean_size": 5.6}, "rev-vdW-DF2 against r²SCAN+rVV10": {"on_each_member's_sign": {"agree": 2, "disagree": 0}, "on_each_pair's_order": {"agree": 1, "disagree": 0}, "mean_difference": -0.165, "mean_absolute_difference_as_percent_of_the_mean_size": 10.4, "mean_absolute_difference_in_changes_between_members_as_percent_of_their_mean_size": 27.8}, "CCSD(T) on a cluster against r²SCAN+rVV10": {"on_each_member's_sign": {"agree": 2, "disagree": 0}, "on_each_pair's_order": {"agree": 0, "disagree": 1}, "mean_difference": 0.03, "mean_absolute_difference_as_percent_of_the_mean_size": 7.0, "mean_absolute_difference_in_changes_between_members_as_percent_of_their_mean_size": 122.2}, "RPBE against r²SCAN+rVV10": {"on_each_member's_sign": {"agree": 2, "disagree": 0}, "on_each_pair's_order": {"agree": 0, "disagree": 1}, "mean_difference": -0.26, "mean_absolute_difference_as_percent_of_the_mean_size": 16.5, "mean_absolute_difference_in_changes_between_members_as_percent_of_their_mean_size": 177.8}, "ωB97M-V on a cluster against r²SCAN+rVV10": {"on_each_member's_sign": {"agree": 2, "disagree": 0}, "on_each_pair's_order": {"agree": 0, "disagree": 1}, "mean_difference": -0.03, "mean_absolute_difference_as_percent_of_the_mean_size": 10.1, "mean_absolute_difference_in_changes_between_members_as_percent_of_their_mean_size": 177.8}}}, {"quantity": "the reaction energy, in eV", "methods_and_checks": ["Plane-wave PAW DFT on slabs in VASP 6.6.1, with no zero-point terms. A learned potential proposed the structures, r²SCAN+rVV10 converged them, and any other method is a single point on those. Against seven measured activation energies of eliminations from silanes, halodisilanes and germanes in the gas, r²SCAN+rVV10 with zero-point terms was off by 0.18 eV on average (8%), and missed our mark on the changes between like reactions (0.28 eV off, or about 100% of their mean size). On those molecules ωB97M-V (7%) and CCSD(T) (5%) met our marks. Taking SiF₂, SiCl₂, GeCl₂ or GeBr₂ out of a whole dimer on a perfect (100) terrace needed about twice the energy that their measured desorption temperatures imply (2.1 eV or 93% more, for an assumed prefactor of 10¹⁴ per second), which missed our mark, so a real face probably loses them by another route. These checks, and any counts of repeated searches, are from calculations in our DFT code, another code. The quickest 26 of 28 steps that were searched afresh in both codes had the same sort of outcome, though in one a search found only a part of the path. Their r²SCAN+rVV10 barriers and other energies differed by a mean 0.018 eV (under 2%), and by at most 0.05 eV but for two reaction energies (0.13 and 0.28 eV), whose searches probably found different products. The other 2 weren't compared. RPBE has no dispersion term, so can put a state that dispersion binds, as it does a large adsorbed molecule, far too high. The methods' agreement is therefore also counted without it. A value “on a cluster” is a hybrid's on the slab, corrected to the named method on a cluster that is cut from it, and so isn't independent of that hybrid's."], "members": [{"member": "H", "r²SCAN+rVV10": 1.49, "CCSD(T) on a cluster": 1.44, "HSE06-D3(BJ)": 1.6, "rev-vdW-DF2": 1.24, "RPBE": 0.78, "ωB97M-V on a cluster": 1.35}, {"member": "OH", "r²SCAN+rVV10": 1.67, "CCSD(T) on a cluster": 1.59, "HSE06-D3(BJ)": 1.77, "rev-vdW-DF2": 1.48, "RPBE": 1.09, "ωB97M-V on a cluster": 1.48}], "agreement": {"margin": 0.03, "all methods but CCSD(T) on a cluster and RPBE and ωB97M-V on a cluster": {"on_each_member's_sign": {"agree": 2, "disagree": 0}, "on_each_pair's_order": {"agree": 1, "disagree": 0}}, "all methods": {"on_each_member's_sign": {"agree": 2, "disagree": 0}, "on_each_pair's_order": {"agree": 1, "disagree": 0}}, "HSE06-D3(BJ) against r²SCAN+rVV10": {"on_each_member's_sign": {"agree": 2, "disagree": 0}, "on_each_pair's_order": {"agree": 1, "disagree": 0}, "mean_difference": 0.105, "mean_absolute_difference_as_percent_of_the_mean_size": 6.6, "mean_absolute_difference_in_changes_between_members_as_percent_of_their_mean_size": 5.6}, "rev-vdW-DF2 against r²SCAN+rVV10": {"on_each_member's_sign": {"agree": 2, "disagree": 0}, "on_each_pair's_order": {"agree": 1, "disagree": 0}, "mean_difference": -0.22, "mean_absolute_difference_as_percent_of_the_mean_size": 13.9, "mean_absolute_difference_in_changes_between_members_as_percent_of_their_mean_size": 33.3}, "CCSD(T) on a cluster against r²SCAN+rVV10": {"on_each_member's_sign": {"agree": 2, "disagree": 0}, "on_each_pair's_order": {"agree": 1, "disagree": 0}, "mean_difference": -0.065, "mean_absolute_difference_as_percent_of_the_mean_size": 4.1, "mean_absolute_difference_in_changes_between_members_as_percent_of_their_mean_size": 16.7}, "RPBE against r²SCAN+rVV10": {"on_each_member's_sign": {"agree": 2, "disagree": 0}, "on_each_pair's_order": {"agree": 1, "disagree": 0}, "mean_difference": -0.645, "mean_absolute_difference_as_percent_of_the_mean_size": 40.8, "mean_absolute_difference_in_changes_between_members_as_percent_of_their_mean_size": 72.2}, "ωB97M-V on a cluster against r²SCAN+rVV10": {"on_each_member's_sign": {"agree": 2, "disagree": 0}, "on_each_pair's_order": {"agree": 1, "disagree": 0}, "mean_difference": -0.165, "mean_absolute_difference_as_percent_of_the_mean_size": 10.4, "mean_absolute_difference_in_changes_between_members_as_percent_of_their_mean_size": 27.8}}}]}